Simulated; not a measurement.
{"series": "Cu(111) | about 15 O atoms per nm² | another conductor", "what_changes": "that conductor, and with it the match of the lattices", "about": "These values are gathered from the members' own records, and the series may have further members that aren't given here. A pair of members is compared in the methods that have both. The methods disagree on it if two put it in opposite orders, each by more than any stated margin, and it's otherwise too close to tell if one is within that margin. Signs are counted likewise. A percentage is null where the mean size is within the margin. Agreement between methods doesn't show that they're right.", "quantities": [{"quantity": "the specific resistance at 300 K, in fΩ m²", "methods_and_checks": [{"for": ["Cu(111)", "Mo(110)", "Ru(0001)", "W(110)"], "about": "Landauer transmission at zero bias between perfect leads, by plane-wave DFT, with every method on one structure. The value is 1/G − (1/G₁ + 1/G₂)/2, where G₁ and G₂ are the ballistic conductances of the two leads alone. A join with foreign atoms is in the lowest form that was found with the conductors' faces free to rearrange, and not as a process would leave it. Leads of one conductor are aligned or twinned, so their clean join has no ordinary grain boundary and little or no resistance, whereas two conductors' has its own. Its values can differ twofold between nearly tied forms, or between repeats. This method missed its lab check. On sharp joins of 27 pairs of elemental metals, the main method differed from the resistances measured in cold, mostly sputtered multilayers by a factor of 1.8 on average, with 16 too high, and several off by over threefold. A magnet counted by a quarter of the sum of its two spins' resistances. Without the 4 pairs that mix most in those samples the mean factor was 1.6. Where two pairs' measurements differ by over 75%, it ordered them rightly 83% of the time. Through a layer of h-BN it was many orders of magnitude under the one measurement, whose transferred sheet may not have been in clean contact. We found no usable measurement for a conducting liner, a residue or a compound's join."}, {"for": ["Co(0001)"], "about": "Landauer transmission at zero bias between perfect leads, by plane-wave DFT, with every method on one structure. The value is 1/G − (1/G₁ + 1/G₂)/2, where G₁ and G₂ are the ballistic conductances of the two leads alone. In a magnet each spin's resistance is found alone, and the two are combined in parallel. A join with foreign atoms is in the lowest form that was found with the conductors' faces free to rearrange, and not as a process would leave it. Leads of one conductor are aligned or twinned, so their clean join has no ordinary grain boundary and little or no resistance, whereas two conductors' has its own. Its values can differ twofold between nearly tied forms, or between repeats. This method missed its lab check. On sharp joins of 27 pairs of elemental metals, the main method differed from the resistances measured in cold, mostly sputtered multilayers by a factor of 1.8 on average, with 16 too high, and several off by over threefold. A magnet counted by a quarter of the sum of its two spins' resistances. Without the 4 pairs that mix most in those samples the mean factor was 1.6. Where two pairs' measurements differ by over 75%, it ordered them rightly 83% of the time. Through a layer of h-BN it was many orders of magnitude under the one measurement, whose transferred sheet may not have been in clean contact. We found no usable measurement for a conducting liner, a residue or a compound's join."}], "members": [{"member": "Cu(111)", "note": "It has 15.1 per nm². From the bottom up, the repeat's layers of atoms around the O are 12 Cu / 12 Cu / 9 O / 12 Cu / 1 O / 12 Cu / 12 Cu, with 2.1, 1.5, 1.5, 1.0, 1.2 and 2.1 Å between their mean heights. One plane there is crossed by no bond of under 2.91 Å between the leads' atoms. Other forms, in r²SCAN: 2.24 (0.01 J/m² higher) and 1.99 (0.03 J/m² higher).", "r²SCAN": 2.24, "PBEsol": 2.09, "LAK": 2.35}, {"member": "Co(0001)"}, {"member": "Mo(110)", "note": "It has 15.5 per nm². 11:14 cells of Mo:Cu, with their closest rows 4° apart and strains of up to 1.7%. From the bottom up, the repeat's layers of atoms around the O are 11 Mo / 11 Mo / 11 O / 11 Cu / 1 O / 14 Cu / 14 Cu, with 2.2, 1.3, 1.9, 0.6, 1.4 and 2.1 Å between their mean heights. One plane there is crossed by no bond of under 3.09 Å between the leads' atoms. Other forms, in r²SCAN: 5.21 (0.02 J/m² higher) and 4.81 (0.02 J/m² higher).", "r²SCAN": 7.21, "PBEsol": 6.15, "LAK": 8.15}, {"member": "Ru(0001)", "note": "It has 14.9 per nm². 13:12 cells of Cu:Ru, with their closest rows 16° apart and strains of up to 1.4%. From the bottom up, the repeat's layers of atoms around the O are 13 Cu / 13 Cu / 3 O / 8 O / 12 Ru / 12 Ru, with 2.0, 1.2, 0.9, 1.3 and 2.2 Å between their mean heights. One plane there is crossed by no bond of under 3.04 Å between the leads' atoms. Other forms, in r²SCAN: 1.98 (0.03 J/m² higher) and 2.16 (0.03 J/m² higher).", "r²SCAN": 3.38, "PBEsol": 2.91, "LAK": 3.77}, {"member": "W(110)", "note": "It has 15.1 per nm². 14:18 cells of W:Cu, with their closest rows 6° apart and strains of up to 1.3%. From the bottom up, the repeat's layers of atoms around the O are 14 W / 14 W / 1 O / 13 W / 14 O / 18 Cu / 18 Cu, with 2.3, 1.6, 0.6, 1.3, 2.1 and 2.0 Å between their mean heights. One plane there is crossed by no bond of under 3.15 Å between the leads' atoms. Other forms, in r²SCAN: 6.11 (0.01 J/m² higher) and 5.94 (0.02 J/m² higher).", "r²SCAN": 6.08, "PBEsol": 5.1, "LAK": 6.78, "PBEsol+SOC": 5.37}]}, {"quantity": "the least work of separation that was found, with the foreign atoms free to take either face, in J/m²", "methods_and_checks": ["Plane-wave DFT, at 0 K, with the other methods as single points. A join with foreign atoms is in the lowest form that was found with the conductors' faces free to rearrange, and not as a process would leave it. Leads of one conductor are aligned or twinned, so their clean join has no ordinary grain boundary and little or no resistance, whereas two conductors' has its own. Its values can differ twofold between nearly tied forms, or between repeats. The work of separation is the least that was found for a cut at the join, with the foreign atoms free to take any place on either face, so a fast crack may need more. The leads' atoms only relax after each such move, though that can rebuild a face. None comes from or goes to the bulk on parting, so the faces keep any vacancies of the join. Works of adhesion missed our lab check, on 12 similar pairs, nearly all with Cu. Clean cells at 0 K differed from the measurements, most of which were made hot, by 99% of their size on average (10 too high)."], "members": [{"member": "Cu(111)", "note": "It has 15.1 per nm². From the bottom up, the repeat's layers of atoms around the O are 12 Cu / 12 Cu / 9 O / 12 Cu / 1 O / 12 Cu / 12 Cu, with 2.1, 1.5, 1.5, 1.0, 1.2 and 2.1 Å between their mean heights. One plane there is crossed by no bond of under 2.91 Å between the leads' atoms. On parting, 12 Cu of the leads moved by over 1 Å (up to 3.9), and the work includes whatever that rebuilding gains. A small or negative work, as in RPBE, is unsure, since these methods have no long-range dispersion and only r²SCAN relaxed the gap. A negative one can mean that the rearranged halves lie lower, or that the faces repel at that gap in that method.", "r²SCAN": 0.81, "PBEsol": 0.86, "RPBE": -0.14}, {"member": "Co(0001)"}, {"member": "Mo(110)", "note": "It has 15.5 per nm². 11:14 cells of Mo:Cu, with their closest rows 4° apart and strains of up to 1.7%. From the bottom up, the repeat's layers of atoms around the O are 11 Mo / 11 Mo / 11 O / 11 Cu / 1 O / 14 Cu / 14 Cu, with 2.2, 1.3, 1.9, 0.6, 1.4 and 2.1 Å between their mean heights. One plane there is crossed by no bond of under 3.09 Å between the leads' atoms. On parting, 1 Cu of the leads moved by over 1 Å (up to 1.5), and the work includes whatever that rebuilding gains.", "r²SCAN": 1.35, "PBEsol": 1.17, "RPBE": 0.45}, {"member": "Ru(0001)", "note": "It has 14.9 per nm². 13:12 cells of Cu:Ru, with their closest rows 16° apart and strains of up to 1.4%. From the bottom up, the repeat's layers of atoms around the O are 13 Cu / 13 Cu / 3 O / 8 O / 12 Ru / 12 Ru, with 2.0, 1.2, 0.9, 1.3 and 2.2 Å between their mean heights. One plane there is crossed by no bond of under 3.04 Å between the leads' atoms. A small or negative work, as in RPBE, is unsure, since these methods have no long-range dispersion and only r²SCAN relaxed the gap.", "r²SCAN": 0.93, "PBEsol": 0.8, "RPBE": 0.1}, {"member": "W(110)", "note": "It has 15.1 per nm². 14:18 cells of W:Cu, with their closest rows 6° apart and strains of up to 1.3%. From the bottom up, the repeat's layers of atoms around the O are 14 W / 14 W / 1 O / 13 W / 14 O / 18 Cu / 18 Cu, with 2.3, 1.6, 0.6, 1.3, 2.1 and 2.0 Å between their mean heights. One plane there is crossed by no bond of under 3.15 Å between the leads' atoms. A small or negative work, as in RPBE, is unsure, since these methods have no long-range dispersion and only r²SCAN relaxed the gap.", "r²SCAN": 0.94, "PBEsol": 0.8, "RPBE": 0.13}]}]}